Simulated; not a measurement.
{"series": "on several surfaces: first SiH₂I₂ binds at X–H and loses I as HI; and in this step the radical NH₂ takes a hydrogen from the grafted group's central atom", "what_changes": "the surface", "about": "These values are gathered from the members' own records, and the series may have further members that aren't given here. A pair of members is compared in the methods that have both. The methods disagree on it if two put it in opposite orders, each by more than any stated margin, and it's otherwise too close to tell if one is within that margin. Signs are counted likewise. A percentage is null where the mean size is within the margin. Agreement between methods doesn't show that they're right.", "quantities": [{"quantity": "the barrier from the lowest earlier minimum on the surface to the saddle, in eV", "methods_and_checks": ["Plane-wave PAW DFT on slabs in VASP 6.6.1, with no zero-point terms. A learned potential proposed the structures, r²SCAN+rVV10 converged them, and any other method is a single point on those. This sort of step hasn't been checked against measurements. Where 17 of our saddles' energies from the gas were set against experiments, mostly for small molecules on silicon and metals, r²SCAN+rVV10 was off by 0.38 eV on average (70% of their mean size), and too low in 16. On the same structures the error was 0.30 eV (55%) in rev-vdW-DF2, 0.28 eV (51%) in RPBE. These checks, and any counts of repeated searches, are from calculations in our DFT code, another code. On our DFT code's structures for 81 cases, VASP's barriers and energies differed from that code's by a mean 0.016 eV in r²SCAN+rVV10 (1.4% of their mean size), by 0.009 eV or less in HSE06-D3(BJ) and RPBE (under 1%), and by 0.031 eV in rev-vdW-DF2 (3%). In the 38 quickest of 64 cases that were repeated whole, r²SCAN+rVV10's values differed by a median 0.013 eV (1%). But three of those searches ended with another path or site, and had values up to fourfold, or 1.5 eV, apart. RPBE has no dispersion term, so can put a state that dispersion binds, as it does a large adsorbed molecule, far too high. The methods' agreement is therefore also counted without it. A value “on a cluster” is a hybrid's on the slab, corrected to the named method on a cluster that is cut from it, and so isn't independent of that hybrid's."], "members": [{"member": "α-cristobalite SiO₂(101) with 4.9 single silanols per nm²", "note": "Its own record lists a doubt. Its radical was aimed by rule, with no wider search. It takes a hydrogen bond from an OH at the path's start and at its top saddle.", "r²SCAN+rVV10": 0.08, "CCSD(T) on a cluster": 0.29, "HSE06-D3(BJ)": 0.11, "rev-vdW-DF2": -0.03, "RPBE": 0.02, "ωB97M-V on a cluster": 0.24}, {"member": "β-Si₃N₄(0001) with 6.0 NH₂ and 6.0 NH per nm²", "note": "Its radical was aimed by rule, with no wider search.", "r²SCAN+rVV10": 0.08, "CCSD(T) on a cluster": 0.23, "HSE06-D3(BJ)": 0.09, "rev-vdW-DF2": -0.03, "RPBE": 0.02, "ωB97M-V on a cluster": 0.2}], "agreement": {"margin": 0.03, "all methods but CCSD(T) on a cluster and RPBE and ωB97M-V on a cluster": {"on_each_member's_sign": {"agree": 0, "disagree": 0, "too_close_to_tell": 2}, "on_each_pair's_order": {"agree": 0, "disagree": 0, "too_close_to_tell": 1}}, "all methods": {"on_each_member's_sign": {"agree": 0, "disagree": 0, "too_close_to_tell": 2}, "on_each_pair's_order": {"agree": 0, "disagree": 0, "too_close_to_tell": 1}}, "HSE06-D3(BJ) against r²SCAN+rVV10": {"on_each_member's_sign": {"agree": 2, "disagree": 0}, "on_each_pair's_order": {"agree": 0, "disagree": 0, "too_close_to_tell": 1}, "mean_difference": 0.02, "mean_absolute_difference_as_percent_of_the_mean_size": 25.0, "mean_absolute_difference_in_changes_between_members_as_percent_of_their_mean_size": null}, "rev-vdW-DF2 against r²SCAN+rVV10": {"on_each_member's_sign": {"agree": 0, "disagree": 0, "too_close_to_tell": 2}, "on_each_pair's_order": {"agree": 0, "disagree": 0, "too_close_to_tell": 1}, "mean_difference": -0.11, "mean_absolute_difference_as_percent_of_the_mean_size": 137.5, "mean_absolute_difference_in_changes_between_members_as_percent_of_their_mean_size": null}, "CCSD(T) on a cluster against r²SCAN+rVV10": {"on_each_member's_sign": {"agree": 2, "disagree": 0}, "on_each_pair's_order": {"agree": 0, "disagree": 0, "too_close_to_tell": 1}, "mean_difference": 0.18, "mean_absolute_difference_as_percent_of_the_mean_size": 225.0, "mean_absolute_difference_in_changes_between_members_as_percent_of_their_mean_size": null}, "RPBE against r²SCAN+rVV10": {"on_each_member's_sign": {"agree": 0, "disagree": 0, "too_close_to_tell": 2}, "on_each_pair's_order": {"agree": 0, "disagree": 0, "too_close_to_tell": 1}, "mean_difference": -0.06, "mean_absolute_difference_as_percent_of_the_mean_size": 75.0, "mean_absolute_difference_in_changes_between_members_as_percent_of_their_mean_size": null}, "ωB97M-V on a cluster against r²SCAN+rVV10": {"on_each_member's_sign": {"agree": 2, "disagree": 0}, "on_each_pair's_order": {"agree": 0, "disagree": 0, "too_close_to_tell": 1}, "mean_difference": 0.14, "mean_absolute_difference_as_percent_of_the_mean_size": 175.0, "mean_absolute_difference_in_changes_between_members_as_percent_of_their_mean_size": null}}}, {"quantity": "the largest rise on the whole way from the reactants to the products, any desorption included, in eV", "methods_and_checks": ["Plane-wave PAW DFT on slabs in VASP 6.6.1, with no zero-point terms. A learned potential proposed the structures, r²SCAN+rVV10 converged them, and any other method is a single point on those. This sort of step hasn't been checked against measurements. Where 17 of our saddles' energies from the gas were set against experiments, mostly for small molecules on silicon and metals, r²SCAN+rVV10 was off by 0.38 eV on average (70% of their mean size), and too low in 16. On the same structures the error was 0.30 eV (55%) in rev-vdW-DF2, 0.28 eV (51%) in RPBE. These checks, and any counts of repeated searches, are from calculations in our DFT code, another code. On our DFT code's structures for 81 cases, VASP's barriers and energies differed from that code's by a mean 0.016 eV in r²SCAN+rVV10 (1.4% of their mean size), by 0.009 eV or less in HSE06-D3(BJ) and RPBE (under 1%), and by 0.031 eV in rev-vdW-DF2 (3%). In the 38 quickest of 64 cases that were repeated whole, r²SCAN+rVV10's values differed by a median 0.013 eV (1%). But three of those searches ended with another path or site, and had values up to fourfold, or 1.5 eV, apart. RPBE has no dispersion term, so can put a state that dispersion binds, as it does a large adsorbed molecule, far too high. The methods' agreement is therefore also counted without it. A value “on a cluster” is a hybrid's on the slab, corrected to the named method on a cluster that is cut from it, and so isn't independent of that hybrid's."], "members": [{"member": "α-cristobalite SiO₂(101) with 4.9 single silanols per nm²", "note": "Its own record lists a doubt. Its radical was aimed by rule, with no wider search. It takes a hydrogen bond from an OH at the path's start and at its top saddle.", "r²SCAN+rVV10": 0.66, "CCSD(T) on a cluster": 0.64, "HSE06-D3(BJ)": 0.67, "rev-vdW-DF2": 0.65, "RPBE": 0.32, "ωB97M-V on a cluster": 0.65}, {"member": "β-Si₃N₄(0001) with 6.0 NH₂ and 6.0 NH per nm²", "note": "Its radical was aimed by rule, with no wider search.", "r²SCAN+rVV10": 0.32, "CCSD(T) on a cluster": 0.29, "HSE06-D3(BJ)": 0.32, "rev-vdW-DF2": 0.29, "RPBE": 0.02, "ωB97M-V on a cluster": 0.31}], "agreement": {"margin": 0.03, "all methods but CCSD(T) on a cluster and RPBE and ωB97M-V on a cluster": {"on_each_member's_sign": {"agree": 2, "disagree": 0}, "on_each_pair's_order": {"agree": 1, "disagree": 0}}, "all methods": {"on_each_member's_sign": {"agree": 1, "disagree": 0, "too_close_to_tell": 1}, "on_each_pair's_order": {"agree": 1, "disagree": 0}}, "HSE06-D3(BJ) against r²SCAN+rVV10": {"on_each_member's_sign": {"agree": 2, "disagree": 0}, "on_each_pair's_order": {"agree": 1, "disagree": 0}, "mean_difference": 0.005, "mean_absolute_difference_as_percent_of_the_mean_size": 1.0, "mean_absolute_difference_in_changes_between_members_as_percent_of_their_mean_size": 2.9}, "rev-vdW-DF2 against r²SCAN+rVV10": {"on_each_member's_sign": {"agree": 2, "disagree": 0}, "on_each_pair's_order": {"agree": 1, "disagree": 0}, "mean_difference": -0.02, "mean_absolute_difference_as_percent_of_the_mean_size": 4.1, "mean_absolute_difference_in_changes_between_members_as_percent_of_their_mean_size": 5.9}, "CCSD(T) on a cluster against r²SCAN+rVV10": {"on_each_member's_sign": {"agree": 2, "disagree": 0}, "on_each_pair's_order": {"agree": 1, "disagree": 0}, "mean_difference": -0.025, "mean_absolute_difference_as_percent_of_the_mean_size": 5.1, "mean_absolute_difference_in_changes_between_members_as_percent_of_their_mean_size": 2.9}, "RPBE against r²SCAN+rVV10": {"on_each_member's_sign": {"agree": 1, "disagree": 0, "too_close_to_tell": 1}, "on_each_pair's_order": {"agree": 1, "disagree": 0}, "mean_difference": -0.32, "mean_absolute_difference_as_percent_of_the_mean_size": 65.3, "mean_absolute_difference_in_changes_between_members_as_percent_of_their_mean_size": 11.8}, "ωB97M-V on a cluster against r²SCAN+rVV10": {"on_each_member's_sign": {"agree": 2, "disagree": 0}, "on_each_pair's_order": {"agree": 1, "disagree": 0}, "mean_difference": -0.01, "mean_absolute_difference_as_percent_of_the_mean_size": 2.0, "mean_absolute_difference_in_changes_between_members_as_percent_of_their_mean_size": 0.0}}}, {"quantity": "the saddle's energy from the gas, in eV", "methods_and_checks": ["Plane-wave PAW DFT on slabs in VASP 6.6.1, with no zero-point terms. A learned potential proposed the structures, r²SCAN+rVV10 converged them, and any other method is a single point on those. This sort of step hasn't been checked against measurements. Where 17 of our saddles' energies from the gas were set against experiments, mostly for small molecules on silicon and metals, r²SCAN+rVV10 was off by 0.38 eV on average (70% of their mean size), and too low in 16. On the same structures the error was 0.30 eV (55%) in rev-vdW-DF2, 0.28 eV (51%) in RPBE. These checks, and any counts of repeated searches, are from calculations in our DFT code, another code. On our DFT code's structures for 81 cases, VASP's barriers and energies differed from that code's by a mean 0.016 eV in r²SCAN+rVV10 (1.4% of their mean size), by 0.009 eV or less in HSE06-D3(BJ) and RPBE (under 1%), and by 0.031 eV in rev-vdW-DF2 (3%). In the 38 quickest of 64 cases that were repeated whole, r²SCAN+rVV10's values differed by a median 0.013 eV (1%). But three of those searches ended with another path or site, and had values up to fourfold, or 1.5 eV, apart. RPBE has no dispersion term, so can put a state that dispersion binds, as it does a large adsorbed molecule, far too high. The methods' agreement is therefore also counted without it. A value “on a cluster” is a hybrid's on the slab, corrected to the named method on a cluster that is cut from it, and so isn't independent of that hybrid's."], "members": [{"member": "α-cristobalite SiO₂(101) with 4.9 single silanols per nm²", "note": "Its own record lists a doubt. Its radical was aimed by rule, with no wider search. It takes a hydrogen bond from an OH at the path's start and at its top saddle.", "r²SCAN+rVV10": -0.51, "CCSD(T) on a cluster": -0.3, "HSE06-D3(BJ)": -0.48, "rev-vdW-DF2": -0.63, "RPBE": -0.29, "ωB97M-V on a cluster": -0.34}, {"member": "β-Si₃N₄(0001) with 6.0 NH₂ and 6.0 NH per nm²", "note": "Its radical was aimed by rule, with no wider search.", "r²SCAN+rVV10": -0.17, "CCSD(T) on a cluster": 0.02, "HSE06-D3(BJ)": -0.15, "rev-vdW-DF2": -0.28, "RPBE": -0.01, "ωB97M-V on a cluster": -0.02}], "agreement": {"margin": 0.03, "all methods but CCSD(T) on a cluster and RPBE and ωB97M-V on a cluster": {"on_each_member's_sign": {"agree": 2, "disagree": 0}, "on_each_pair's_order": {"agree": 1, "disagree": 0}}, "all methods": {"on_each_member's_sign": {"agree": 1, "disagree": 0, "too_close_to_tell": 1}, "on_each_pair's_order": {"agree": 1, "disagree": 0}}, "HSE06-D3(BJ) against r²SCAN+rVV10": {"on_each_member's_sign": {"agree": 2, "disagree": 0}, "on_each_pair's_order": {"agree": 1, "disagree": 0}, "mean_difference": 0.025, "mean_absolute_difference_as_percent_of_the_mean_size": 7.4, "mean_absolute_difference_in_changes_between_members_as_percent_of_their_mean_size": 2.9}, "rev-vdW-DF2 against r²SCAN+rVV10": {"on_each_member's_sign": {"agree": 2, "disagree": 0}, "on_each_pair's_order": {"agree": 1, "disagree": 0}, "mean_difference": -0.115, "mean_absolute_difference_as_percent_of_the_mean_size": 33.8, "mean_absolute_difference_in_changes_between_members_as_percent_of_their_mean_size": 2.9}, "CCSD(T) on a cluster against r²SCAN+rVV10": {"on_each_member's_sign": {"agree": 1, "disagree": 0, "too_close_to_tell": 1}, "on_each_pair's_order": {"agree": 1, "disagree": 0}, "mean_difference": 0.2, "mean_absolute_difference_as_percent_of_the_mean_size": 58.8, "mean_absolute_difference_in_changes_between_members_as_percent_of_their_mean_size": 5.9}, "RPBE against r²SCAN+rVV10": {"on_each_member's_sign": {"agree": 1, "disagree": 0, "too_close_to_tell": 1}, "on_each_pair's_order": {"agree": 1, "disagree": 0}, "mean_difference": 0.19, "mean_absolute_difference_as_percent_of_the_mean_size": 55.9, "mean_absolute_difference_in_changes_between_members_as_percent_of_their_mean_size": 17.6}, "ωB97M-V on a cluster against r²SCAN+rVV10": {"on_each_member's_sign": {"agree": 1, "disagree": 0, "too_close_to_tell": 1}, "on_each_pair's_order": {"agree": 1, "disagree": 0}, "mean_difference": 0.16, "mean_absolute_difference_as_percent_of_the_mean_size": 47.1, "mean_absolute_difference_in_changes_between_members_as_percent_of_their_mean_size": 5.9}}}, {"quantity": "the adsorption energy, in eV", "methods_and_checks": ["Plane-wave PAW DFT on slabs in VASP 6.6.1, with no zero-point terms. A learned potential proposed the structures, r²SCAN+rVV10 converged them, and any other method is a single point on those. This sort of step hasn't been checked against measurements. Where 17 of our saddles' energies from the gas were set against experiments, mostly for small molecules on silicon and metals, r²SCAN+rVV10 was off by 0.38 eV on average (70% of their mean size), and too low in 16. On the same structures the error was 0.30 eV (55%) in rev-vdW-DF2, 0.28 eV (51%) in RPBE. These checks, and any counts of repeated searches, are from calculations in our DFT code, another code. On our DFT code's structures for 81 cases, VASP's barriers and energies differed from that code's by a mean 0.016 eV in r²SCAN+rVV10 (1.4% of their mean size), by 0.009 eV or less in HSE06-D3(BJ) and RPBE (under 1%), and by 0.031 eV in rev-vdW-DF2 (3%). In the 38 quickest of 64 cases that were repeated whole, r²SCAN+rVV10's values differed by a median 0.013 eV (1%). But three of those searches ended with another path or site, and had values up to fourfold, or 1.5 eV, apart. RPBE has no dispersion term, so can put a state that dispersion binds, as it does a large adsorbed molecule, far too high. The methods' agreement is therefore also counted without it. A value “on a cluster” is a hybrid's on the slab, corrected to the named method on a cluster that is cut from it, and so isn't independent of that hybrid's."], "members": [{"member": "α-cristobalite SiO₂(101) with 4.9 single silanols per nm²", "note": "Its own record lists a doubt. Its radical was aimed by rule, with no wider search. It takes a hydrogen bond from an OH at the path's start and at its top saddle.", "r²SCAN+rVV10": -0.59, "CCSD(T) on a cluster": -0.58, "HSE06-D3(BJ)": -0.6, "rev-vdW-DF2": -0.6, "RPBE": -0.32, "ωB97M-V on a cluster": -0.58}, {"member": "β-Si₃N₄(0001) with 6.0 NH₂ and 6.0 NH per nm²", "note": "Its radical was aimed by rule, with no wider search.", "r²SCAN+rVV10": -0.24, "CCSD(T) on a cluster": -0.21, "HSE06-D3(BJ)": -0.24, "rev-vdW-DF2": -0.25, "RPBE": -0.03, "ωB97M-V on a cluster": -0.22}], "agreement": {"margin": 0.03, "all methods but CCSD(T) on a cluster and RPBE and ωB97M-V on a cluster": {"on_each_member's_sign": {"agree": 2, "disagree": 0}, "on_each_pair's_order": {"agree": 1, "disagree": 0}}, "all methods": {"on_each_member's_sign": {"agree": 1, "disagree": 0, "too_close_to_tell": 1}, "on_each_pair's_order": {"agree": 1, "disagree": 0}}, "HSE06-D3(BJ) against r²SCAN+rVV10": {"on_each_member's_sign": {"agree": 2, "disagree": 0}, "on_each_pair's_order": {"agree": 1, "disagree": 0}, "mean_difference": -0.005, "mean_absolute_difference_as_percent_of_the_mean_size": 1.2, "mean_absolute_difference_in_changes_between_members_as_percent_of_their_mean_size": 2.9}, "rev-vdW-DF2 against r²SCAN+rVV10": {"on_each_member's_sign": {"agree": 2, "disagree": 0}, "on_each_pair's_order": {"agree": 1, "disagree": 0}, "mean_difference": -0.01, "mean_absolute_difference_as_percent_of_the_mean_size": 2.4, "mean_absolute_difference_in_changes_between_members_as_percent_of_their_mean_size": 0.0}, "CCSD(T) on a cluster against r²SCAN+rVV10": {"on_each_member's_sign": {"agree": 2, "disagree": 0}, "on_each_pair's_order": {"agree": 1, "disagree": 0}, "mean_difference": 0.02, "mean_absolute_difference_as_percent_of_the_mean_size": 4.8, "mean_absolute_difference_in_changes_between_members_as_percent_of_their_mean_size": 5.7}, "RPBE against r²SCAN+rVV10": {"on_each_member's_sign": {"agree": 1, "disagree": 0, "too_close_to_tell": 1}, "on_each_pair's_order": {"agree": 1, "disagree": 0}, "mean_difference": 0.24, "mean_absolute_difference_as_percent_of_the_mean_size": 57.8, "mean_absolute_difference_in_changes_between_members_as_percent_of_their_mean_size": 17.1}, "ωB97M-V on a cluster against r²SCAN+rVV10": {"on_each_member's_sign": {"agree": 2, "disagree": 0}, "on_each_pair's_order": {"agree": 1, "disagree": 0}, "mean_difference": 0.015, "mean_absolute_difference_as_percent_of_the_mean_size": 3.6, "mean_absolute_difference_in_changes_between_members_as_percent_of_their_mean_size": 2.9}}}, {"quantity": "the reaction energy, in eV", "methods_and_checks": ["Plane-wave PAW DFT on slabs in VASP 6.6.1, with no zero-point terms. A learned potential proposed the structures, r²SCAN+rVV10 converged them, and any other method is a single point on those. This sort of step hasn't been checked against measurements. Where 17 of our saddles' energies from the gas were set against experiments, mostly for small molecules on silicon and metals, r²SCAN+rVV10 was off by 0.38 eV on average (70% of their mean size), and too low in 16. On the same structures the error was 0.30 eV (55%) in rev-vdW-DF2, 0.28 eV (51%) in RPBE. These checks, and any counts of repeated searches, are from calculations in our DFT code, another code. On our DFT code's structures for 81 cases, VASP's barriers and energies differed from that code's by a mean 0.016 eV in r²SCAN+rVV10 (1.4% of their mean size), by 0.009 eV or less in HSE06-D3(BJ) and RPBE (under 1%), and by 0.031 eV in rev-vdW-DF2 (3%). In the 38 quickest of 64 cases that were repeated whole, r²SCAN+rVV10's values differed by a median 0.013 eV (1%). But three of those searches ended with another path or site, and had values up to fourfold, or 1.5 eV, apart. RPBE has no dispersion term, so can put a state that dispersion binds, as it does a large adsorbed molecule, far too high. The methods' agreement is therefore also counted without it. A value “on a cluster” is a hybrid's on the slab, corrected to the named method on a cluster that is cut from it, and so isn't independent of that hybrid's."], "members": [{"member": "α-cristobalite SiO₂(101) with 4.9 single silanols per nm²", "note": "Its own record lists a doubt. Its radical was aimed by rule, with no wider search. It takes a hydrogen bond from an OH at the path's start and at its top saddle.", "r²SCAN+rVV10": -0.89, "CCSD(T) on a cluster": -0.82, "HSE06-D3(BJ)": -0.98, "rev-vdW-DF2": -1.07, "RPBE": -1.04, "ωB97M-V on a cluster": -0.87}, {"member": "β-Si₃N₄(0001) with 6.0 NH₂ and 6.0 NH per nm²", "note": "Its radical was aimed by rule, with no wider search.", "r²SCAN+rVV10": -0.92, "CCSD(T) on a cluster": -0.87, "HSE06-D3(BJ)": -1.01, "rev-vdW-DF2": -1.09, "RPBE": -1.08, "ωB97M-V on a cluster": -0.9}], "agreement": {"margin": 0.03, "all methods but CCSD(T) on a cluster and RPBE and ωB97M-V on a cluster": {"on_each_member's_sign": {"agree": 2, "disagree": 0}, "on_each_pair's_order": {"agree": 0, "disagree": 0, "too_close_to_tell": 1}}, "all methods": {"on_each_member's_sign": {"agree": 2, "disagree": 0}, "on_each_pair's_order": {"agree": 0, "disagree": 0, "too_close_to_tell": 1}}, "HSE06-D3(BJ) against r²SCAN+rVV10": {"on_each_member's_sign": {"agree": 2, "disagree": 0}, "on_each_pair's_order": {"agree": 0, "disagree": 0, "too_close_to_tell": 1}, "mean_difference": -0.09, "mean_absolute_difference_as_percent_of_the_mean_size": 9.9, "mean_absolute_difference_in_changes_between_members_as_percent_of_their_mean_size": 0.0}, "rev-vdW-DF2 against r²SCAN+rVV10": {"on_each_member's_sign": {"agree": 2, "disagree": 0}, "on_each_pair's_order": {"agree": 0, "disagree": 0, "too_close_to_tell": 1}, "mean_difference": -0.175, "mean_absolute_difference_as_percent_of_the_mean_size": 19.3, "mean_absolute_difference_in_changes_between_members_as_percent_of_their_mean_size": 33.3}, "CCSD(T) on a cluster against r²SCAN+rVV10": {"on_each_member's_sign": {"agree": 2, "disagree": 0}, "on_each_pair's_order": {"agree": 0, "disagree": 0, "too_close_to_tell": 1}, "mean_difference": 0.06, "mean_absolute_difference_as_percent_of_the_mean_size": 6.6, "mean_absolute_difference_in_changes_between_members_as_percent_of_their_mean_size": 66.7}, "RPBE against r²SCAN+rVV10": {"on_each_member's_sign": {"agree": 2, "disagree": 0}, "on_each_pair's_order": {"agree": 0, "disagree": 0, "too_close_to_tell": 1}, "mean_difference": -0.155, "mean_absolute_difference_as_percent_of_the_mean_size": 17.1, "mean_absolute_difference_in_changes_between_members_as_percent_of_their_mean_size": 33.3}, "ωB97M-V on a cluster against r²SCAN+rVV10": {"on_each_member's_sign": {"agree": 2, "disagree": 0}, "on_each_pair's_order": {"agree": 0, "disagree": 0, "too_close_to_tell": 1}, "mean_difference": 0.02, "mean_absolute_difference_as_percent_of_the_mean_size": 2.2, "mean_absolute_difference_in_changes_between_members_as_percent_of_their_mean_size": 0.0}}}]}